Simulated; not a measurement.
{"material": "amorphous Sr₀.₈Al₀.₂O₀.₆₇N₀.₂₉ on 4H-SiC", "family": "amorphous insulators on GaN and silicon carbide", "design": {"channel": "4H-SiC", "host": "Sr", "guest": "Al", "share": 0.2, "nitrogen": 0.3}, "what": "one periodic stack of amorphous Sr₀.₈Al₀.₂O₀.₆₇N₀.₂₉ and 4H-SiC(0001), with two interfaces", "formula": "Al10Sr42C120H24N18O42Si120", "method": "Quenched from the melt with the learned potential PET-MAD, and partly relaxed in r²SCAN with the channel's inner planes held. The barriers use this stack's line-up, HSE06 edges for the channel, and dielectric-dependent PBE0 edges for the vibrating glass. The channel is two mirrored halves, whose backs are capped with hydrogen and face each other across a gap.", "check_against_measurements": {"summary": "Barriers for holes were compared with 18 photoemission values from three groups, mostly of simple oxides on GaN. A change of insulator within one group's values was 0.63 eV off, against 1.03 eV for predicting no change, but among the metal oxides alone it was hardly better than predicting no change. Barriers for electrons failed the same check (1.6 eV off, no better than no change), and oxynitrides, the interface's own dipole and the other properties are unchecked.", "properties": {"barrier for holes": {"bar": "missed, with an error in a change of 0.63 eV, where 0.5 was allowed and predicting no change gives 1.03", "least_change_taken_as_resolved": "0.65 eV"}}, "failed": {"barrier for electrons": "an error in a change of 1.63 eV, against a bar of 0.50 and 1.60 for predicting no change"}}, "known_limit": "Against 12 measured cases on GaN and SiC, ten of this method's conduction edges were within about 0.8 eV, as often high as low. MgO's was about 3 eV too low, and that of an oxide of Al and Ti 1.5 eV too high. So a change in the barrier for electrons between insulators was no better than predicting none.", "caveats": ["By our own rule, a cell is partly crystallised if its cations' strongest Bragg peak is over half a perfect crystal's. Glassy ones have 0.15 to 0.4 of it, and some lie between.", "The hybrid's gaps of these glasses can miss those of real films by about 2 eV either way. Silica's is 9.9 eV against a measured 8.9 (Afanas'ev and Stesmans, 2000), and MgO's barriers on GaN are 2.3 eV for holes and 0.1 for electrons, against a measured 1.2 and 2.8 (Supardan and colleagues, 2019)."], "quench_ps": 13.8, "partly_crystallised": false, "strongest_bragg_peak_of_the_cations": 0.179, "barriers_ev": {"electrons": 0.133, "holes": -0.437}, "r2scan_gap_at_one_k_point_ev": 0.51, "largest_force_left_ev_angstrom": 0.187, "structure_from_learned_potential": {"lattice_angstrom": [[9.228, 5.328, 0.0], [-9.228, 5.328, 0.0], [0.0, 0.0, 50.959]], "sites_fractional": [["Si", 0.009, 0.5, 0.54], ["Si", 0.1638, 0.8311, 0.5379], ["Si", 0.0084, 0.0043, 0.5391], ["Si", 0.1614, 0.3329, 0.5288], ["Si", 0.3352, 0.6705, 0.5293], ["Si", 0.3432, 0.1744, 0.539], ["Si", 0.4935, 0.4969, 0.5379], ["Si", 0.6676, 0.8329, 0.5384], ["Si", 0.4944, 0.0015, 0.5425], ["Si", 0.6787, 0.3436, 0.542], ["Si", 0.8345, 0.6733, 0.5392], ["Si", 0.828, 0.1594, 0.5419], ["C", 0.1674, 0.6671, 0.5245], ["C", 0.3321, 0.0011, 0.5268], ["C", 0.1729, 0.1709, 0.5253], ["C", 0.3306, 0.5004, 0.5236], ["C", 0.5032, 0.8381, 0.5259], ["C", 0.5073, 0.3383, 0.5263], ["C", 0.6626, 0.665, 0.5261], ["C", 0.8364, 0.9998, 0.5271], ["C", 0.6655, 0.1666, 0.5281], ["C", 0.8427, 0.5077, 0.5269], ["C", 0.0014, 0.8369, 0.5255], ["C", 0.9918, 0.3273, 0.5253], ["Si", 0.1652, 0.6667, 0.4874], ["Si", 0.3342, 0.0011, 0.4893], ["Si", 0.1676, 0.166, 0.4877], ["Si", 0.3337, 0.5, 0.4863], ["Si", 0.5016, 0.8359, 0.488], ["Si", 0.5029, 0.3341, 0.4892], ["Si", 0.6667, 0.6661, 0.4889], ["Si", 0.8337, 0.0, 0.4893], ["Si", 0.666, 0.1667, 0.4903], ["Si", 0.8347, 0.5012, 0.4896], ["Si", 0.9997, 0.8338, 0.4887], ["Si", 0.9959, 0.3313, 0.4879], ["C", 0.1667, 0.5, 0.4761], ["C", 0.3333, 0.8333, 0.4761], ["C", 0.1667, 1.0, 0.4761], ["C", 0.3333, 0.3333, 0.4761], ["C", 0.5, 0.6667, 0.4761], ["C", 0.5, 0.1667, 0.4761], ["C", 0.6667, 0.5, 0.4761], ["C", 0.8333, 0.8333, 0.4761], ["C", 0.6667, 1.0, 0.4761], ["C", 0.8333, 0.3333, 0.4761], ["C", 0.0, 0.6667, 0.4761], ["C", 0.0, 0.1667, 0.4761], ["Si", 0.1667, 0.5, 0.439], ["Si", 0.3333, 0.8333, 0.439], ["Si", 0.1667, 1.0, 0.439], ["Si", 0.3333, 0.3333, 0.439], ["Si", 0.5, 0.6667, 0.439], ["Si", 0.5, 0.1667, 0.439], ["Si", 0.6667, 0.5, 0.439], ["Si", 0.8333, 0.8333, 0.439], ["Si", 0.6667, 1.0, 0.439], ["Si", 0.8333, 0.3333, 0.439], ["Si", 0.0, 0.6667, 0.439], ["Si", 0.0, 0.1667, 0.439], ["C", 0.1667, 0.6667, 0.4266], ["C", 0.3333, 0.0, 0.4266], ["C", 0.1667, 0.1667, 0.4266], ["C", 0.3333, 0.5, 0.4266], ["C", 0.5, 0.8333, 0.4266], ["C", 0.5, 0.3333, 0.4266], ["C", 0.6667, 0.6667, 0.4266], ["C", 0.8333, 0.0, 0.4266], ["C", 0.6667, 0.1667, 0.4266], ["C", 0.8333, 0.5, 0.4266], ["C", 0.0, 0.8333, 0.4266], ["C", 0.0, 0.3333, 0.4266], ["Si", 0.1667, 0.6667, 0.3895], ["Si", 0.3333, 0.0, 0.3895], ["Si", 0.1667, 0.1667, 0.3895], ["Si", 0.3333, 0.5, 0.3895], ["Si", 0.5, 0.8333, 0.3895], ["Si", 0.5, 0.3333, 0.3895], ["Si", 0.6667, 0.6667, 0.3895], ["Si", 0.8333, 0.0, 0.3895], ["Si", 0.6667, 0.1667, 0.3895], ["Si", 0.8333, 0.5, 0.3895], ["Si", 0.0, 0.8333, 0.3895], ["Si", 0.0, 0.3333, 0.3895], ["C", 1.0, 0.5, 0.3773], ["C", 0.1667, 0.8333, 0.3773], ["C", 0.0, 0.0, 0.3773], ["C", 0.1667, 0.3333, 0.3773], ["C", 0.3333, 0.6667, 0.3773], ["C", 0.3333, 0.1667, 0.3773], ["C", 0.5, 0.5, 0.3773], ["C", 0.6667, 0.8333, 0.3773], ["C", 0.5, 1.0, 0.3773], ["C", 0.6667, 0.3333, 0.3773], ["C", 0.8333, 0.6667, 0.3773], ["C", 0.8333, 0.1667, 0.3773], ["Si", 1.0, 0.5, 0.3401], ["Si", 0.1667, 0.8333, 0.3401], ["Si", 0.0, 0.0, 0.3401], ["Si", 0.1667, 0.3333, 0.3401], ["Si", 0.3333, 0.6667, 0.3401], ["Si", 0.3333, 0.1667, 0.3401], ["Si", 0.5, 0.5, 0.3401], ["Si", 0.6667, 0.8333, 0.3401], ["Si", 0.5, 1.0, 0.3401], ["Si", 0.6667, 0.3333, 0.3401], ["Si", 0.8333, 0.6667, 0.3401], ["Si", 0.8333, 0.1667, 0.3401], ["C", 0.1667, 0.6667, 0.3278], ["C", 0.3333, 0.0, 0.3278], ["C", 0.1667, 0.1667, 0.3278], ["C", 0.3333, 0.5, 0.3278], ["C", 0.5, 0.8333, 0.3278], ["C", 0.5, 0.3333, 0.3278], ["C", 0.6667, 0.6667, 0.3278], ["C", 0.8333, 0.0, 0.3278], ["C", 0.6667, 0.1667, 0.3278], ["C", 0.8333, 0.5, 0.3278], ["C", 0.0, 0.8333, 0.3278], ["C", 0.0, 0.3333, 0.3278], ["H", 0.1667, 0.6667, 0.3068], ["H", 0.3333, 0.0, 0.3068], ["H", 0.1667, 0.1667, 0.3068], ["H", 0.3333, 0.5, 0.3068], ["H", 0.5, 0.8333, 0.3068], ["H", 0.5, 0.3333, 0.3068], ["H", 0.6667, 0.6667, 0.3068], ["H", 0.8333, 0.0, 0.3068], ["H", 0.6667, 0.1667, 0.3068], ["H", 0.8333, 0.5, 0.3068], ["H", 0.0, 0.8333, 0.3068], ["H", 0.0, 0.3333, 0.3068], ["Si", 0.9989, 0.5013, 0.9991], ["Si", 0.1654, 0.8332, 0.9978], ["Si", 0.9961, 0.9958, 0.9969], ["Si", 0.1623, 0.3345, 0.9982], ["Si", 0.3358, 0.6673, 0.9961], ["Si", 0.3304, 0.1653, 0.0065], ["Si", 0.4917, 0.4967, 0.9989], ["Si", 0.6632, 0.8313, 0.0108], ["Si", 0.5074, 0.0034, 0.9989], ["Si", 0.6674, 0.3351, 0.0004], ["Si", 0.8326, 0.6699, 0.9974], ["Si", 0.833, 0.1687, 0.0002], ["C", 0.1686, 0.668, 0.0106], ["C", 0.3358, 0.9998, 0.0114], ["C", 0.1627, 0.1654, 0.0114], ["C", 0.33, 0.4996, 0.0117], ["C", 0.4964, 0.8338, 0.0127], ["C", 0.4989, 0.334, 0.0121], ["C", 0.6623, 0.6623, 0.0119], ["C", 0.8326, 0.0003, 0.0128], ["C", 0.6676, 0.1691, 0.0125], ["C", 0.8323, 0.5027, 0.0123], ["C", 0.9992, 0.8341, 0.0113], ["C", 0.9982, 0.3339, 0.0123], ["Si", 0.1665, 0.6661, 0.0482], ["Si", 0.3336, 0.9992, 0.0495], ["Si", 0.1654, 0.1663, 0.0494], ["Si", 0.3319, 0.5001, 0.0486], ["Si", 0.4977, 0.8331, 0.0501], ["Si", 0.5, 0.334, 0.05], ["Si", 0.6661, 0.6646, 0.0499], ["Si", 0.8347, 0.0012, 0.0502], ["Si", 0.6675, 0.1676, 0.0494], ["Si", 0.8344, 0.5011, 0.049], ["Si", 1.0, 0.8329, 0.0484], ["Si", 1.0, 0.3345, 0.0491], ["C", 0.1667, 0.5, 0.0617], ["C", 0.3333, 0.8333, 0.0617], ["C", 0.1667, 1.0, 0.0617], ["C", 0.3333, 0.3333, 0.0617], ["C", 0.5, 0.6667, 0.0617], ["C", 0.5, 0.1667, 0.0617], ["C", 0.6667, 0.5, 0.0617], ["C", 0.8333, 0.8333, 0.0617], ["C", 0.6667, 1.0, 0.0617], ["C", 0.8333, 0.3333, 0.0617], ["C", 0.0, 0.6667, 0.0617], ["C", 0.0, 0.1667, 0.0617], ["Si", 0.1667, 0.5, 0.0988], ["Si", 0.3333, 0.8333, 0.0988], ["Si", 0.1667, 1.0, 0.0988], ["Si", 0.3333, 0.3333, 0.0988], ["Si", 0.5, 0.6667, 0.0988], ["Si", 0.5, 0.1667, 0.0988], ["Si", 0.6667, 0.5, 0.0988], ["Si", 0.8333, 0.8333, 0.0988], ["Si", 0.6667, 1.0, 0.0988], ["Si", 0.8333, 0.3333, 0.0988], ["Si", 0.0, 0.6667, 0.0988], ["Si", 0.0, 0.1667, 0.0988], ["C", 0.1667, 0.6667, 0.1112], ["C", 0.3333, 0.0, 0.1112], ["C", 0.1667, 0.1667, 0.1112], ["C", 0.3333, 0.5, 0.1112], ["C", 0.5, 0.8333, 0.1112], ["C", 0.5, 0.3333, 0.1112], ["C", 0.6667, 0.6667, 0.1112], ["C", 0.8333, 0.0, 0.1112], ["C", 0.6667, 0.1667, 0.1112], ["C", 0.8333, 0.5, 0.1112], ["C", 0.0, 0.8333, 0.1112], ["C", 0.0, 0.3333, 0.1112], ["Si", 0.1667, 0.6667, 0.1482], ["Si", 0.3333, 0.0, 0.1482], ["Si", 0.1667, 0.1667, 0.1482], ["Si", 0.3333, 0.5, 0.1482], ["Si", 0.5, 0.8333, 0.1482], ["Si", 0.5, 0.3333, 0.1482], ["Si", 0.6667, 0.6667, 0.1482], ["Si", 0.8333, 0.0, 0.1482], ["Si", 0.6667, 0.1667, 0.1482], ["Si", 0.8333, 0.5, 0.1482], ["Si", 0.0, 0.8333, 0.1482], ["Si", 0.0, 0.3333, 0.1482], ["C", 1.0, 0.5, 0.1605], ["C", 0.1667, 0.8333, 0.1605], ["C", 0.0, 0.0, 0.1605], ["C", 0.1667, 0.3333, 0.1605], ["C", 0.3333, 0.6667, 0.1605], ["C", 0.3333, 0.1667, 0.1605], ["C", 0.5, 0.5, 0.1605], ["C", 0.6667, 0.8333, 0.1605], ["C", 0.5, 1.0, 0.1605], ["C", 0.6667, 0.3333, 0.1605], ["C", 0.8333, 0.6667, 0.1605], ["C", 0.8333, 0.1667, 0.1605], ["Si", 1.0, 0.5, 0.1976], ["Si", 0.1667, 0.8333, 0.1976], ["Si", 0.0, 0.0, 0.1976], ["Si", 0.1667, 0.3333, 0.1976], ["Si", 0.3333, 0.6667, 0.1976], ["Si", 0.3333, 0.1667, 0.1976], ["Si", 0.5, 0.5, 0.1976], ["Si", 0.6667, 0.8333, 0.1976], ["Si", 0.5, 1.0, 0.1976], ["Si", 0.6667, 0.3333, 0.1976], ["Si", 0.8333, 0.6667, 0.1976], ["Si", 0.8333, 0.1667, 0.1976], ["C", 0.1667, 0.6667, 0.21], ["C", 0.3333, 0.0, 0.21], ["C", 0.1667, 0.1667, 0.21], ["C", 0.3333, 0.5, 0.21], ["C", 0.5, 0.8333, 0.21], ["C", 0.5, 0.3333, 0.21], ["C", 0.6667, 0.6667, 0.21], ["C", 0.8333, 0.0, 0.21], ["C", 0.6667, 0.1667, 0.21], ["C", 0.8333, 0.5, 0.21], ["C", 0.0, 0.8333, 0.21], ["C", 0.0, 0.3333, 0.21], ["H", 0.1667, 0.6667, 0.231], ["H", 0.3333, 0.0, 0.231], ["H", 0.1667, 0.1667, 0.231], ["H", 0.3333, 0.5, 0.231], ["H", 0.5, 0.8333, 0.231], ["H", 0.5, 0.3333, 0.231], ["H", 0.6667, 0.6667, 0.231], ["H", 0.8333, 0.0, 0.231], ["H", 0.6667, 0.1667, 0.231], ["H", 0.8333, 0.5, 0.231], ["H", 0.0, 0.8333, 0.231], ["H", 0.0, 0.3333, 0.231], ["O", 0.3217, 0.4621, 0.9183], ["O", 0.4222, 0.9182, 0.8416], ["N", 0.71, 0.3681, 0.5747], ["Sr", 0.5193, 0.384, 0.9258], ["Sr", 0.579, 0.7004, 0.6554], ["O", 0.7486, 0.3433, 0.7626], ["O", 0.6686, 0.3435, 0.9683], ["Sr", 0.2998, 0.6972, 0.5923], ["N", 0.6438, 0.9145, 0.6226], ["O", 0.5999, 0.5233, 0.8841], ["N", 0.9391, 0.1528, 0.9163], ["O", 0.4112, 0.4062, 0.7583], ["Sr", 0.4501, 0.9272, 0.6504], ["O", 0.1622, 0.7219, 0.9022], ["O", 0.178, 0.8486, 0.9665], ["O", 0.9888, 0.1153, 0.7466], ["Sr", 0.6575, 0.4894, 0.782], ["N", 0.8233, 0.1524, 0.5766], ["O", 0.4453, 0.4881, 0.5683], ["Sr", 0.504, 0.4638, 0.8399], ["O", 0.8359, 0.1583, 0.9683], ["Sr", 0.501, 0.0797, 0.8045], ["Sr", 0.4936, 0.1162, 0.8706], ["O", 0.3893, 0.7448, 0.6844], ["N", 0.8801, 0.2797, 0.6893], ["Sr", 0.5163, 0.5243, 0.7162], ["Al", 0.8621, 0.3413, 0.5861], ["O", 0.6229, 0.921, 0.911], ["O", 0.2029, 0.7821, 0.6289], ["Al", 0.1941, 0.4385, 0.8366], ["Sr", 0.0793, 0.9421, 0.7431], ["Sr", 0.8951, 0.2422, 0.7738], ["Sr", 0.8723, 0.481, 0.7215], ["O", 0.4746, 0.4796, 0.967], ["Sr", 0.8427, 0.0468, 0.7064], ["Sr", 0.0129, 0.8373, 0.9354], ["Sr", 0.1313, 0.3584, 0.7152], ["O", 0.8132, 0.4588, 0.9224], ["Al", 0.9952, 0.1674, 0.9506], ["O", 0.6723, 0.7918, 0.6981], ["O", 0.802, 0.0052, 0.8619], ["Sr", 0.4884, 0.6636, 0.8919], ["Sr", 0.0583, 0.8431, 0.6621], ["O", 0.0754, 0.4152, 0.8645], ["Sr", 0.7832, 0.4594, 0.8752], ["N", 0.5929, 0.026, 0.7094], ["Sr", 0.2083, 0.3032, 0.5895], ["Sr", 0.5305, 0.2568, 0.6091], ["O", 0.8306, 0.702, 0.5705], ["Sr", 0.763, 0.4714, 0.657], ["Sr", 0.8743, 0.9267, 0.6036], ["O", 0.7375, 0.2029, 0.8847], ["O", 0.2429, 0.2995, 0.8377], ["Al", 0.3218, 0.4899, 0.9527], ["Sr", 0.5106, 0.1626, 0.7411], ["O", 0.9791, 0.4978, 0.9671], ["N", 0.5994, 0.187, 0.6552], ["Sr", 0.349, 0.5808, 0.7753], ["Sr", 0.2308, 0.9908, 0.5983], ["Al", 0.6405, 0.9812, 0.5887], ["O", 0.0159, 0.6363, 0.6845], ["O", 0.8847, 0.3975, 0.6205], ["Sr", 0.2338, 0.7702, 0.7158], ["N", 0.0405, 0.4849, 0.5721], ["O", 0.3106, 0.5133, 0.6242], ["O", 0.8708, 0.6961, 0.7592], ["Sr", 0.6182, 0.6161, 0.5986], ["Sr", 0.0238, 0.6017, 0.7811], ["N", 0.104, 0.4435, 0.8058], ["Sr", 0.0643, 0.4808, 0.9199], ["O", 0.3618, 0.5989, 0.8492], ["Sr", 0.234, 0.215, 0.7879], ["O", 0.1115, 0.5431, 0.743], ["O", 0.4428, 0.1386, 0.9155], ["O", 0.4836, 0.7384, 0.7392], ["Sr", 0.6925, 0.8802, 0.9526], ["Al", 0.8244, 0.504, 0.9553], ["Sr", 0.3714, 0.1919, 0.6776], ["O", 0.8433, 0.7279, 0.6326], ["N", 0.3604, 0.6705, 0.9633], ["Al", 0.3396, 0.387, 0.6443], ["O", 0.53, 0.0013, 0.9679], ["Al", 0.5331, 0.8312, 0.7085], ["O", 0.2011, 0.9736, 0.701], ["Sr", 0.717, 0.8454, 0.7681], ["Sr", 0.1546, 0.5488, 0.6578], ["N", 0.8193, 0.6639, 0.9645], ["Sr", 0.8468, 0.2301, 0.8395], ["Sr", 0.2116, 0.7093, 0.8571], ["O", 0.6578, 0.8378, 0.5706], ["O", 0.621, 0.3346, 0.7033], ["N", 0.3206, 0.4102, 0.6807], ["Sr", 0.9618, 0.6372, 0.5998], ["O", 0.1503, 0.7998, 0.569], ["N", 0.1544, 0.3326, 0.9649], ["Sr", 0.3537, 0.8759, 0.9336], ["O", 0.3483, 0.19, 0.5705], ["O", 0.5855, 0.6637, 0.8003], ["Al", 0.7824, 0.0627, 0.893], ["O", 0.0437, 0.0276, 0.5703], ["Sr", 0.6043, 0.8467, 0.8327], ["Al", 0.6721, 0.1983, 0.6893], ["Sr", 0.6816, 0.1855, 0.9334], ["N", 0.2518, 0.1939, 0.6303], ["O", 0.5369, 0.4582, 0.6381], ["N", 0.9793, 0.0008, 0.9645], ["O", 0.7144, 0.0334, 0.798], ["N", 0.6342, 0.3213, 0.8332], ["Sr", 0.8204, 0.1791, 0.6417], ["N", 0.4781, 0.9776, 0.5757], ["Sr", 0.1481, 0.2542, 0.8854], ["N", 0.2925, 0.0345, 0.7723]]}, "structure_after_r2scan": {"lattice_angstrom": [[9.228, 5.328, 0.0], [-9.228, 5.328, 0.0], [0.0, 0.0, 50.959]], "sites_fractional": [["Si", 0.0072, 0.4977, 0.5399], ["Si", 0.1647, 0.8297, 0.5381], ["Si", 0.007, 0.003, 0.5391], ["Si", 0.1609, 0.3323, 0.5294], ["Si", 0.3339, 0.6695, 0.5289], ["Si", 0.342, 0.1733, 0.5391], ["Si", 0.4909, 0.4981, 0.5378], ["Si", 0.6673, 0.8307, 0.5382], ["Si", 0.4943, 0.0001, 0.5423], ["Si", 0.6738, 0.341, 0.5414], ["Si", 0.8371, 0.6714, 0.5391], ["Si", 0.8264, 0.1579, 0.5415], ["C", 0.1661, 0.6654, 0.5245], ["C", 0.3319, 0.0004, 0.5269], ["C", 0.1717, 0.17, 0.5255], ["C", 0.3293, 0.4998, 0.523], ["C", 0.5022, 0.8361, 0.5259], ["C", 0.5043, 0.338, 0.5262], ["C", 0.6637, 0.6637, 0.5263], ["C", 0.8354, 0.9985, 0.5268], ["C", 0.6643, 0.1658, 0.5277], ["C", 0.8406, 0.5049, 0.5267], ["C", 0.0021, 0.836, 0.5256], ["C", 0.992, 0.3262, 0.5253], ["Si", 0.1651, 0.6664, 0.4875], ["Si", 0.3342, 0.0011, 0.4895], ["Si", 0.1672, 0.1661, 0.4879], ["Si", 0.3333, 0.4997, 0.4861], ["Si", 0.5012, 0.8354, 0.488], ["Si", 0.5025, 0.3342, 0.4892], ["Si", 0.6671, 0.6656, 0.489], ["Si", 0.8337, 0.9996, 0.4894], ["Si", 0.6656, 0.1665, 0.4902], ["Si", 0.8345, 0.5008, 0.4897], ["Si", 0.9999, 0.8338, 0.4889], ["Si", 0.9962, 0.3309, 0.4879], ["C", 0.1667, 0.5, 0.4761], ["C", 0.3333, 0.8333, 0.4761], ["C", 0.1667, 1.0, 0.4761], ["C", 0.3333, 0.3333, 0.4761], ["C", 0.5, 0.6667, 0.4761], ["C", 0.5, 0.1667, 0.4761], ["C", 0.6667, 0.5, 0.4761], ["C", 0.8333, 0.8333, 0.4761], ["C", 0.6667, 1.0, 0.4761], ["C", 0.8333, 0.3333, 0.4761], ["C", 0.0, 0.6667, 0.4761], ["C", 0.0, 0.1667, 0.4761], ["Si", 0.1667, 0.5, 0.439], ["Si", 0.3333, 0.8333, 0.439], ["Si", 0.1667, 1.0, 0.439], ["Si", 0.3333, 0.3333, 0.439], ["Si", 0.5, 0.6667, 0.439], ["Si", 0.5, 0.1667, 0.439], ["Si", 0.6667, 0.5, 0.439], ["Si", 0.8333, 0.8333, 0.439], ["Si", 0.6667, 1.0, 0.439], ["Si", 0.8333, 0.3333, 0.439], ["Si", 0.0, 0.6667, 0.439], ["Si", 0.0, 0.1667, 0.439], ["C", 0.1667, 0.6667, 0.4266], ["C", 0.3333, 0.0, 0.4266], ["C", 0.1667, 0.1667, 0.4266], ["C", 0.3333, 0.5, 0.4266], ["C", 0.5, 0.8333, 0.4266], ["C", 0.5, 0.3333, 0.4266], ["C", 0.6667, 0.6667, 0.4266], ["C", 0.8333, 0.0, 0.4266], ["C", 0.6667, 0.1667, 0.4266], ["C", 0.8333, 0.5, 0.4266], ["C", 0.0, 0.8333, 0.4266], ["C", 0.0, 0.3333, 0.4266], ["Si", 0.1667, 0.6667, 0.3895], ["Si", 0.3333, 0.0, 0.3895], ["Si", 0.1667, 0.1667, 0.3895], ["Si", 0.3333, 0.5, 0.3895], ["Si", 0.5, 0.8333, 0.3895], ["Si", 0.5, 0.3333, 0.3895], ["Si", 0.6667, 0.6667, 0.3895], ["Si", 0.8333, 0.0, 0.3895], ["Si", 0.6667, 0.1667, 0.3895], ["Si", 0.8333, 0.5, 0.3895], ["Si", 0.0, 0.8333, 0.3895], ["Si", 0.0, 0.3333, 0.3895], ["C", 1.0, 0.5, 0.3773], ["C", 0.1667, 0.8333, 0.3773], ["C", 0.0, 0.0, 0.3773], ["C", 0.1667, 0.3333, 0.3773], ["C", 0.3333, 0.6667, 0.3773], ["C", 0.3333, 0.1667, 0.3773], ["C", 0.5, 0.5, 0.3773], ["C", 0.6667, 0.8333, 0.3773], ["C", 0.5, 1.0, 0.3773], ["C", 0.6667, 0.3333, 0.3773], ["C", 0.8333, 0.6667, 0.3773], ["C", 0.8333, 0.1667, 0.3773], ["Si", 1.0, 0.5, 0.3401], ["Si", 0.1667, 0.8333, 0.3401], ["Si", 0.0, 0.0, 0.3401], ["Si", 0.1667, 0.3333, 0.3401], ["Si", 0.3333, 0.6667, 0.3401], ["Si", 0.3333, 0.1667, 0.3401], ["Si", 0.5, 0.5, 0.3401], ["Si", 0.6667, 0.8333, 0.3401], ["Si", 0.5, 1.0, 0.3401], ["Si", 0.6667, 0.3333, 0.3401], ["Si", 0.8333, 0.6667, 0.3401], ["Si", 0.8333, 0.1667, 0.3401], ["C", 0.1667, 0.6667, 0.3278], ["C", 0.3333, 0.0, 0.3278], ["C", 0.1667, 0.1667, 0.3278], ["C", 0.3333, 0.5, 0.3278], ["C", 0.5, 0.8333, 0.3278], ["C", 0.5, 0.3333, 0.3278], ["C", 0.6667, 0.6667, 0.3278], ["C", 0.8333, 0.0, 0.3278], ["C", 0.6667, 0.1667, 0.3278], ["C", 0.8333, 0.5, 0.3278], ["C", 0.0, 0.8333, 0.3278], ["C", 0.0, 0.3333, 0.3278], ["H", 0.1667, 0.6667, 0.3068], ["H", 0.3333, 0.0, 0.3068], ["H", 0.1667, 0.1667, 0.3068], ["H", 0.3333, 0.5, 0.3068], ["H", 0.5, 0.8333, 0.3068], ["H", 0.5, 0.3333, 0.3068], ["H", 0.6667, 0.6667, 0.3068], ["H", 0.8333, 0.0, 0.3068], ["H", 0.6667, 0.1667, 0.3068], ["H", 0.8333, 0.5, 0.3068], ["H", 0.0, 0.8333, 0.3068], ["H", 0.0, 0.3333, 0.3068], ["Si", 0.9989, 0.4999, 0.9987], ["Si", 0.1655, 0.8323, 0.9978], ["Si", 0.9964, 0.9954, 0.9979], ["Si", 0.1621, 0.3332, 0.9984], ["Si", 0.3375, 0.667, 0.9964], ["Si", 0.3306, 0.1648, 0.0063], ["Si", 0.4915, 0.4949, 0.9989], ["Si", 0.6637, 0.8312, 0.0097], ["Si", 0.5072, 0.0026, 0.9986], ["Si", 0.6678, 0.3344, 0.0], ["Si", 0.8331, 0.6685, 0.9972], ["Si", 0.8326, 0.168, 0.0], ["C", 0.1686, 0.667, 0.0105], ["C", 0.3356, 0.999, 0.0112], ["C", 0.1633, 0.1649, 0.0118], ["C", 0.3304, 0.4986, 0.012], ["C", 0.4973, 0.8339, 0.0128], ["C", 0.4995, 0.3329, 0.0121], ["C", 0.6629, 0.6623, 0.0116], ["C", 0.8324, 0.9997, 0.013], ["C", 0.6672, 0.1685, 0.0123], ["C", 0.8325, 0.5017, 0.0121], ["C", 0.9995, 0.8326, 0.0114], ["C", 0.9981, 0.3332, 0.0123], ["Si", 0.1663, 0.6657, 0.048], ["Si", 0.3337, 0.9993, 0.0494], ["Si", 0.1657, 0.1661, 0.0494], ["Si", 0.3317, 0.4997, 0.0486], ["Si", 0.4981, 0.8332, 0.05], ["Si", 0.4999, 0.3335, 0.0498], ["Si", 0.666, 0.6648, 0.0498], ["Si", 0.8342, 0.0008, 0.0502], ["Si", 0.6674, 0.1676, 0.0491], ["Si", 0.8344, 0.5008, 0.0488], ["Si", 0.9999, 0.8324, 0.0484], ["Si", 0.9998, 0.3344, 0.0489], ["C", 0.1667, 0.5, 0.0617], ["C", 0.3333, 0.8333, 0.0617], ["C", 0.1667, 1.0, 0.0617], ["C", 0.3333, 0.3333, 0.0617], ["C", 0.5, 0.6667, 0.0617], ["C", 0.5, 0.1667, 0.0617], ["C", 0.6667, 0.5, 0.0617], ["C", 0.8333, 0.8333, 0.0617], ["C", 0.6667, 1.0, 0.0617], ["C", 0.8333, 0.3333, 0.0617], ["C", 0.0, 0.6667, 0.0617], ["C", 0.0, 0.1667, 0.0617], ["Si", 0.1667, 0.5, 0.0988], ["Si", 0.3333, 0.8333, 0.0988], ["Si", 0.1667, 1.0, 0.0988], ["Si", 0.3333, 0.3333, 0.0988], ["Si", 0.5, 0.6667, 0.0988], ["Si", 0.5, 0.1667, 0.0988], ["Si", 0.6667, 0.5, 0.0988], ["Si", 0.8333, 0.8333, 0.0988], ["Si", 0.6667, 1.0, 0.0988], ["Si", 0.8333, 0.3333, 0.0988], ["Si", 0.0, 0.6667, 0.0988], ["Si", 0.0, 0.1667, 0.0988], ["C", 0.1667, 0.6667, 0.1112], ["C", 0.3333, 0.0, 0.1112], ["C", 0.1667, 0.1667, 0.1112], ["C", 0.3333, 0.5, 0.1112], ["C", 0.5, 0.8333, 0.1112], ["C", 0.5, 0.3333, 0.1112], ["C", 0.6667, 0.6667, 0.1112], ["C", 0.8333, 0.0, 0.1112], ["C", 0.6667, 0.1667, 0.1112], ["C", 0.8333, 0.5, 0.1112], ["C", 0.0, 0.8333, 0.1112], ["C", 0.0, 0.3333, 0.1112], ["Si", 0.1667, 0.6667, 0.1482], ["Si", 0.3333, 0.0, 0.1482], ["Si", 0.1667, 0.1667, 0.1482], ["Si", 0.3333, 0.5, 0.1482], ["Si", 0.5, 0.8333, 0.1482], ["Si", 0.5, 0.3333, 0.1482], ["Si", 0.6667, 0.6667, 0.1482], ["Si", 0.8333, 0.0, 0.1482], ["Si", 0.6667, 0.1667, 0.1482], ["Si", 0.8333, 0.5, 0.1482], ["Si", 0.0, 0.8333, 0.1482], ["Si", 0.0, 0.3333, 0.1482], ["C", 1.0, 0.5, 0.1605], ["C", 0.1667, 0.8333, 0.1605], ["C", 0.0, 0.0, 0.1605], ["C", 0.1667, 0.3333, 0.1605], ["C", 0.3333, 0.6667, 0.1605], ["C", 0.3333, 0.1667, 0.1605], ["C", 0.5, 0.5, 0.1605], ["C", 0.6667, 0.8333, 0.1605], ["C", 0.5, 1.0, 0.1605], ["C", 0.6667, 0.3333, 0.1605], ["C", 0.8333, 0.6667, 0.1605], ["C", 0.8333, 0.1667, 0.1605], ["Si", 1.0, 0.5, 0.1976], ["Si", 0.1667, 0.8333, 0.1976], ["Si", 0.0, 0.0, 0.1976], ["Si", 0.1667, 0.3333, 0.1976], ["Si", 0.3333, 0.6667, 0.1976], ["Si", 0.3333, 0.1667, 0.1976], ["Si", 0.5, 0.5, 0.1976], ["Si", 0.6667, 0.8333, 0.1976], ["Si", 0.5, 1.0, 0.1976], ["Si", 0.6667, 0.3333, 0.1976], ["Si", 0.8333, 0.6667, 0.1976], ["Si", 0.8333, 0.1667, 0.1976], ["C", 0.1667, 0.6667, 0.21], ["C", 0.3333, 0.0, 0.21], ["C", 0.1667, 0.1667, 0.21], ["C", 0.3333, 0.5, 0.21], ["C", 0.5, 0.8333, 0.21], ["C", 0.5, 0.3333, 0.21], ["C", 0.6667, 0.6667, 0.21], ["C", 0.8333, 0.0, 0.21], ["C", 0.6667, 0.1667, 0.21], ["C", 0.8333, 0.5, 0.21], ["C", 0.0, 0.8333, 0.21], ["C", 0.0, 0.3333, 0.21], ["H", 0.1667, 0.6667, 0.231], ["H", 0.3333, 0.0, 0.231], ["H", 0.1667, 0.1667, 0.231], ["H", 0.3333, 0.5, 0.231], ["H", 0.5, 0.8333, 0.231], ["H", 0.5, 0.3333, 0.231], ["H", 0.6667, 0.6667, 0.231], ["H", 0.8333, 0.0, 0.231], ["H", 0.6667, 0.1667, 0.231], ["H", 0.8333, 0.5, 0.231], ["H", 0.0, 0.8333, 0.231], ["H", 0.0, 0.3333, 0.231], ["O", 0.3217, 0.4619, 0.9194], ["O", 0.4542, 0.916, 0.8397], ["N", 0.6973, 0.3621, 0.5744], ["Sr", 0.5038, 0.3742, 0.925], ["Sr", 0.6022, 0.6932, 0.6535], ["O", 0.7087, 0.2831, 0.7646], ["O", 0.6697, 0.3434, 0.9679], ["Sr", 0.3216, 0.6957, 0.595], ["N", 0.6437, 0.9097, 0.6221], ["O", 0.5874, 0.5141, 0.8831], ["N", 0.9398, 0.1428, 0.9167], ["O", 0.3666, 0.3679, 0.7551], ["Sr", 0.4529, 0.9067, 0.6533], ["O", 0.1989, 0.7071, 0.8974], ["O", 0.1783, 0.8485, 0.9664], ["O", 0.9944, 0.0977, 0.7489], ["Sr", 0.698, 0.4772, 0.7861], ["N", 0.818, 0.1497, 0.576], ["O", 0.4406, 0.4974, 0.568], ["Sr", 0.4951, 0.4476, 0.8387], ["O", 0.8352, 0.1563, 0.9682], ["Sr", 0.5279, 0.0775, 0.802], ["Sr", 0.497, 0.1034, 0.87], ["O", 0.3962, 0.7207, 0.6867], ["N", 0.8808, 0.2684, 0.6881], ["Sr", 0.5317, 0.5094, 0.7166], ["Al", 0.8518, 0.3363, 0.5852], ["O", 0.6231, 0.9137, 0.9089], ["O", 0.2129, 0.786, 0.6289], ["Al", 0.1917, 0.429, 0.8356], ["Sr", 0.0663, 0.9105, 0.7394], ["Sr", 0.9133, 0.2571, 0.7754], ["Sr", 0.8815, 0.459, 0.7235], ["O", 0.4721, 0.4743, 0.9672], ["Sr", 0.8541, 0.0466, 0.7066], ["Sr", 0.0108, 0.8464, 0.9371], ["Sr", 0.1721, 0.3394, 0.7234], ["O", 0.8143, 0.4551, 0.9214], ["Al", 0.9957, 0.1661, 0.9509], ["O", 0.6881, 0.781, 0.6978], ["O", 0.8412, 0.0196, 0.8631], ["Sr", 0.4625, 0.6512, 0.8912], ["Sr", 0.0635, 0.823, 0.6629], ["O", 0.0795, 0.3843, 0.8646], ["Sr", 0.7728, 0.4567, 0.8754], ["N", 0.5978, 0.006, 0.7091], ["Sr", 0.2071, 0.294, 0.5906], ["Sr", 0.535, 0.2194, 0.6108], ["O", 0.8407, 0.6964, 0.5707], ["Sr", 0.7679, 0.4515, 0.6586], ["Sr", 0.8601, 0.8968, 0.6017], ["O", 0.7403, 0.1965, 0.8844], ["O", 0.2324, 0.2848, 0.8309], ["Al", 0.321, 0.4895, 0.9533], ["Sr", 0.494, 0.1269, 0.7392], ["O", 0.9791, 0.4953, 0.9669], ["N", 0.5991, 0.1672, 0.6559], ["Sr", 0.3627, 0.5662, 0.7776], ["Sr", 0.2279, 0.9872, 0.5982], ["Al", 0.6426, 0.9763, 0.5883], ["O", 0.0255, 0.6227, 0.6874], ["O", 0.8587, 0.3811, 0.6194], ["Sr", 0.2426, 0.7534, 0.7171], ["N", 0.0319, 0.4788, 0.5721], ["O", 0.3113, 0.5003, 0.627], ["O", 0.8928, 0.6633, 0.758], ["Sr", 0.6297, 0.5502, 0.5961], ["Sr", 0.0991, 0.6687, 0.7805], ["N", 0.1058, 0.4717, 0.8082], ["Sr", 0.0687, 0.4546, 0.9134], ["O", 0.3646, 0.5853, 0.8464], ["Sr", 0.2207, 0.1694, 0.7862], ["O", 0.1226, 0.5225, 0.7441], ["O", 0.4418, 0.1303, 0.9144], ["O", 0.5042, 0.7228, 0.7406], ["Sr", 0.686, 0.8747, 0.9516], ["Al", 0.8273, 0.5024, 0.9543], ["Sr", 0.3781, 0.178, 0.6772], ["O", 0.8432, 0.7131, 0.6332], ["N", 0.3684, 0.6725, 0.9638], ["Al", 0.3487, 0.3748, 0.6453], ["O", 0.5284, 0.9991, 0.9675], ["Al", 0.5458, 0.8126, 0.7094], ["O", 0.215, 0.9588, 0.7009], ["Sr", 0.7289, 0.8467, 0.7691], ["Sr", 0.1681, 0.5113, 0.6659], ["N", 0.8209, 0.662, 0.9642], ["Sr", 0.8473, 0.235, 0.8397], ["Sr", 0.2296, 0.7109, 0.8514], ["O", 0.6579, 0.8336, 0.5702], ["O", 0.6251, 0.316, 0.7043], ["N", 0.3269, 0.3902, 0.6822], ["Sr", 0.9812, 0.6364, 0.6015], ["O", 0.1555, 0.797, 0.569], ["N", 0.1545, 0.3304, 0.9652], ["Sr", 0.3494, 0.8645, 0.9333], ["O", 0.3482, 0.1891, 0.5706], ["O", 0.6052, 0.6516, 0.8001], ["Al", 0.7856, 0.0584, 0.8934], ["O", 0.0402, 0.0253, 0.5704], ["Sr", 0.6341, 0.8442, 0.8341], ["Al", 0.6748, 0.181, 0.6896], ["Sr", 0.6796, 0.184, 0.9334], ["N", 0.2585, 0.1868, 0.6301], ["O", 0.5428, 0.4401, 0.6392], ["N", 0.978, 0.0005, 0.9655], ["O", 0.7396, 0.0322, 0.7999], ["N", 0.6362, 0.3107, 0.8326], ["Sr", 0.8242, 0.1686, 0.6407], ["N", 0.4812, 0.9754, 0.5756], ["Sr", 0.1001, 0.181, 0.8771], ["N", 0.2703, 0.9668, 0.7706]]}, "definitions": "The barrier for holes is the channel's valence edge less the insulator's, and that for electrons is the insulator's conduction edge less the channel's. By our own rule, the glass's valence edge passes over one filled level for every 20 anions, which in oxides usually puts it 0.2 to 0.7 eV under the highest, and with nitrogen can put it further. Its conduction edge passes over up to as many empty levels that are spread over fewer than ten atoms.", "run_times": ["r²SCAN and HSE06 on the channel's crystal (8 atoms): 8 s on 16 vCPUs (Intel Xeon).", "melt, quench and vibrations of the glass with PET-MAD, 6 runs (108 atoms): 1,659 to 2,059 s each on 4 vCPUs (AMD EPYC).", "r²SCAN relaxation of the glass in the DFT code, 5 runs (108 atoms): 147 to 1,600 s each on 16 vCPUs (AMD EPYC, Intel Xeon).", "levels of the glass in the DFT code, once with HSE06 and twice with dielectric-dependent PBE0, 5 runs (108 atoms): 513 to 756 s each on 16 vCPUs (Intel Xeon).", "r²SCAN relaxation of the glass in the DFT code, with no result: 1,129 s on 16 vCPUs (Intel Xeon).", "melt and quench of the insulator on the channel with PET-MAD, 10 runs (280 atoms): 734 to 1,917 s each on 16 vCPUs (AMD EPYC, Intel Xeon).", "r²SCAN relaxation of the stack in the DFT code, 10 runs (376 atoms): 388 to 1,860 s each on 16 vCPUs (Intel Xeon)."]}